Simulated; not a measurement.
{"film": "amorphous In–Zn oxide (In:Zn = 1:1)", "defect": "one added Cl", "series": "Added Cl atoms in amorphous In–Zn oxide (In:Zn = 1:1), from site to site", "method": "Plane-wave PAW DFT in our DFT code, at the one k-point (¼, ¼, ¼) and at the film's own fixed lattice. r²SCAN found the structures, with the middle of a smooth cutoff at 330 eV in the searches and then at 540 eV. HSE06, DD-PBE0 and HISS are single points at those structures, at 510 eV. DD-PBE0 has 1/ε∞ = 0.248 of exact exchange, by the film's calculated ε∞, and HISS is a double range-separated hybrid. An even number of electrons was relaxed without spin, and then tested for a lower magnetic state in r²SCAN, but not in the hybrids. \"HSE06, relaxed\" is no single point, but has each structure converged again in HSE06. At each charge DFT relaxed starting structures about the site. Where a first round of those gave a form of the wanted sort, with an even number of electrons, a learned potential proposed more. The lowest form of that sort was taken, which needn't be the lowest in the cell. Where hops were searched, it then settled, step by step, into any lower minimum that it reaches with its charge kept, either over less than 0.2 eV or, if that minimum is no hop away, by a way no higher than its lowest hop. The film wasn't annealed about it. Only the ion Cl⁻ was searched, between the film's atoms or in the place of an O that it pushes out. The first starts lay within about 3.5 Å of the chosen O, and were followed wherever they relaxed to. A formation energy has the Fermi level at the same method's conduction edge, counts Cl from ½Cl₂ at rest, and has Kumagai and Oba's correction for a charge's images. The edges are from a 2×2×2 mesh through Γ. Electrons that spread over more than a quarter of the atoms are the band's, and give no value. Atoms' charges and spins, lengths and harmonic wavenumbers are r²SCAN's, the last with all but the defect's own atoms held. A free energy adds the ideal gases, those atoms' modes and an O₂'s spin states, less the chosen O's three modes for each O of the film that those atoms include or replace, and no other change in the film's vibrations or edges. To see whether the glass itself had relaxed, each of r²SCAN's forms was undone and relaxed, which can miss a gain. A form one hop away wasn't, and may include one. It's the end of a hop that was recorded, and others may end lower. In, Ga and Zn count as bonded to O, F or N within 2.65, 2.35 and 2.5 Å, and to Cl within 0.35 more. Two anions are bonded within 2.1 Å, or 2.3 with Cl. A metal's count of O leaves out an added O₂. Its bond to O is broken or made if it passes that length by 0.15 Å on both sides. Coordinates are in Å from the middle of the defect's anions, or from the O that has most of a lone hole, as are a form's distances to the chosen site and to other forms. The film's change leaves out any atom that is added or taken out, with its bonds.", "film's_making": "The film is modelled by 7 cubic, periodic and stoichiometric cells of 162 atoms, with no surface and no hydrogen of their own. A learned potential cooled each from a melt, at 10 K/ps from 1,900 to 700 K, at no pressure. 5 more of this film's cells were dropped for beginning to crystallise. r²SCAN relaxed the cells to zero pressure, though a cube keeps a shear stress of about 1 GPa, and aged them: it put a vacancy (neutral, and +2) or a proton at each O, or a hydride beside each metal atom, relaxed, undid that and relaxed again, and kept any form that was over 0.04 eV lower with no O–O or metal–metal bond. A wider search can still find lower ones. A sputtered or ALD film isn't made so, and its structure may differ.", "known_errors": "At 30 sites of ten such defects in three compositions, r²SCAN's search was repeated with up to twice the starts and other random shakes. Of their 55 forms, 51 kept their energy within 0.05 eV. The other four differed by 0.3 to 0.5 eV (20 to 35% of r²SCAN's mean gap), two each way, so a search can miss a lower form. In cells four times as large, relaxed again in r²SCAN at the lower cutoff and with no new search, 55 formation energies moved by 0.13 eV, and 39 levels by 0.12 (root mean squares; both about 9% of that gap). Those of charged added O, of two holes and of two trapped electrons moved by up to 0.5. At the same structures, 16 r²SCAN levels differed in VASP by 0.04 eV, and 47 formation energies by 0.08 (root mean squares; 3 and 6% of that gap).", "lab_check": "No energy or level of this defect in an amorphous film was compared with a measurement, so those and their trends with composition are unchecked. In crystals, the enthalpies of making ZnCl₂, GaCl₃ and InCl₃ from their metals' oxides and Cl₂, with O₂ given off, were compared with measured ones, at 298 K and with r²SCAN's harmonic modes. HSE06's were 0.06 eV off for each Cl (a root mean square; 25% of these small enthalpies), within our bar of 0.2 eV, r²SCAN's 28%, DD-PBE0's 24% and HISS's 9%. HSE06's changes between metals were off by 12% of the measured changes, within our bar of 50%. None has dispersion, which would lower these open crystals, so errors may cancel there. HSE06's gap of amorphous InGaZnO₄ is 21% under measured ones, and DD-PBE0's and HISS's are 8 to 9% over.", "cell": {"atoms": "In36 Zn36 O90", "side_Å": 12.81, "film's_density_g/cm³": 6.32}, "site": "cell 7, site 131, an O that was chosen at random, apart from its cell's others", "cell's_gap_eV": {"r²SCAN": 0.79, "HSE06": 1.88, "DD-PBE0": 2.55, "HISS": 2.76, "HSE06, relaxed": 1.96}, "calculated_static_permittivity_in_the_correction": 14.6, "charges": [{"charge": "−1", "starting_structures": "45", "it_is": "a chloride ion", "its_anions": [{"atom": "Cl", "its_metals_(and_how_many_O_each_has)": "Zn at 2.51 Å (4 O), In at 2.58 Å (4 O), Zn at 2.70 Å (4 O), In at 2.80 Å (5 O), In at 2.89 Å (5 O)", "Bader_charge_e": -0.69}], "from_the_chosen_site_Å": 6.22, "film's_change": {"furthest_move": "O by 1.02 Å", "move_over_0.5_Å": "2 O", "bonds_broken": "1 In–O", "bonds_made": "1 Zn–O"}, "atoms_within_3.5_Å_xyz": "Cl 0.00 0.00 0.00; Zn -1.38 2.10 0.00; In 1.78 -0.44 -1.81; Zn 1.54 2.03 0.91; In -2.54 -1.10 0.44; In 0.50 -0.79 2.74; O 2.71 0.91 -0.42; O -2.05 -1.21 -1.65; O -1.32 -1.64 2.08; O -2.78 0.97 0.70; O 2.00 0.69 2.28; O -0.22 2.74 1.49; O -0.38 2.68 -1.59; O 1.92 -1.99 1.49; Zn -0.84 -2.65 -1.51; O 1.14 -2.41 -1.75; Zn -1.24 0.03 -3.05; O 0.68 0.30 -3.33", "its_own_atoms'_wavenumbers_cm⁻¹": [267, 202, 187], "formation_energy_eV": {"r²SCAN": -0.81, "HSE06": -0.58, "DD-PBE0": -0.9, "HISS": -1.02, "HSE06, relaxed": -0.64}, "of_which_the_images'_correction_in_r²SCAN_eV": 0.1, "to_add_for_a_free_energy_eV": {"against": "1 bar of Cl₂", "100 °C": 0.35}}], "note_on_the_runs": "A run of rough relaxations has up to four, with the time of all and the steps of the longest.", "run_times": ["rough r²SCAN relaxations of a search, in our DFT code, 13 runs (162 to 163 atoms): 59 to 1,392 s each on 4 vCPUs (AMD EPYC, Intel Xeon).", "relaxations with a learned potential, and not DFT (163 atoms): 10 s on one shared H100.", "r²SCAN relaxation and single point, in our DFT code, 2 runs (162 to 163 atoms): 144 to 204 s each on 8 vCPUs (AMD EPYC).", "single points in HSE06, DD-PBE0, HISS, with the search for lower states, in our DFT code (163 atoms): 46 s on one H100.", "HSE06 relaxation and single point, in our DFT code (163 atoms): 26 s on one H100.", "r²SCAN force constants by finite differences, in our DFT code, 2 runs (162 to 163 atoms): 200 to 237 s each on 8 vCPUs (AMD EPYC).", "the molecule Cl₂ in each method, with its modes, in our DFT code (2 atoms): 231 s on 8 vCPUs (Intel Xeon).", "rough r²SCAN relaxations of a search, in our DFT code (162 atoms): 11 s on one H200.", "r²SCAN relaxation and single point, in our DFT code (162 atoms): 11 s on one H200.", "single points in HSE06, DD-PBE0, HISS, with the search for lower states, in our DFT code (162 atoms): 60 s on one H200.", "HSE06 relaxation and single point, in our DFT code (162 atoms): 21 s on one H200.", "single points in r²SCAN, HSE06, DD-PBE0, HISS, with the search for lower states, in our DFT code (162 atoms): 129 s on one H200.", "single points in HSE06, with the search for lower states, in our DFT code (162 atoms): 36 s on one H200."]}